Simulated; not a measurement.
{"formula": "CaAl2O(BO3)2", "space_group": "R-3c", "property": "point defect", "of": {"defect": "Mg on Al's site"}, "method": {"name": "r²SCAN supercell at one k-point, searched from several starting structures in PBEsol, corrected for its size, and set against HSE06's band edges", "program": "VASP 6.6.1, with our DFT code for the band edges and the permittivity, and pydefect 0.10.1 for the correction", "known_error": "Twenty-four acceptors' levels were 0.26 eV from measured ones on average, and mostly too deep; formation energies were 0.5 eV off for Schottky and Frenkel pairs, nearly all in halides, and a like calculation of neutral oxygen vacancies was 0.8 eV off."}, "notes": ["Charges from +1 to −1 were calculated, in a supercell of 96 atoms whose images lie 9.6 Å apart. There, at one mean-value k-point, away from Γ, VASP relaxed eleven defect structures with PBEsol, and then, with r²SCAN, the best at each charge that the defect held. A relaxation stops, often at its first step in the second functional, once it is predicted to gain under 4 meV more in the first or 8 meV in the second, and that gain is counted. One that runs out of steps may have up to 50 meV left. The size correction (after Kumagai and Oba) uses a static permittivity of 4.1 to 6.3 by axis.", "This Mg has no valence electron left to give once the defect's charge is −1, so at +1 the further holes are on the host's atoms. Only the nearest neighbours are listed, so longer bonds may be left out.", "The remaining notes are on the crystal's structure and ground state.", "The gap in r²SCAN is typically 20 to 30% too narrow, by our tests."], "caution": "Some of these results are doubtful; see the notes after them.", "values": {"stable_charges": null, "transition_levels": null, "formation_energy_with_fermi_level_at_valence_band_top_eV": null, "formation_energy_with_fermi_level_in_mid_gap_eV": null}, "structure": {"cell": {"a": 4.821, "c": 46.675}, "sites": [["Ca", "6b", 0, 0, 0], ["Al", "12c", 0, 0, 0.2141], ["B", "12c", 0, 0, 0.1343], ["O", "6a", 0, 0, 0.25], ["O", "36f", 0.0316, 0.4032, 0.0314]], "relaxed_in": "r²SCAN", "starting_structure": "a calculated one from the Materials Project"}, "ground_state": {"method": "r²SCAN", "program": "our DFT code", "energy_above_hull_meV_per_atom": 20, "magnetic_order": "none"}, "notes_on_the_results": {"notes": ["The band edges are HSE06's, by our DFT code, 6.6 eV apart. Aligned by the mean electrostatic potential, HSE06's valence-band top lies 0.81 eV below r²SCAN's, and its conduction-band bottom 0.31 eV above r²SCAN's, whose gap is 5.47 eV with the supercell's settings. Unless it is said below, a deep level stays put while those edges move, so its depth changes by that edge's shift.", "The defect's levels aren't settled, since at a charge of +1 a run didn't finish or didn't settle.", "The study goes on without counting those runs of the defect, so none of the numbers below is settled. As the Fermi level rises through the gap, the defect's charge goes from +1 to 0, then −1. (+1/0) lies 0.61 eV above the valence-band top and 5.98 eV below the conduction-band bottom. (0/−1) lies 1.67 eV above the valence-band top and 4.92 eV below the conduction-band bottom. A missing state could only deepen the acceptor level.", "At a charge of −1, it has 4 O at 1.82 to 1.93 Å, where Al had 4 O at 1.68 to 1.78 Å. At a charge of 0, with one unpaired electron and 80% of the atoms' spin on one O, it has 4 O at 1.89 to 1.94 Å, where Al had 4 O at 1.68 to 1.78 Å. At a charge of +1, it has 4 O at 1.86 to 2.16 Å, where Al had 4 O at 1.68 to 1.78 Å, and lies 0.6 Å off the site, and one O atom has moved 1.5 Å off its site, and two O have formed a bond of 1.51 Å.", "Formation energy, not settled: 1.05 eV with the Fermi level in mid-gap (2.07 eV at the valence-band top and −2.24 eV at the conduction-band bottom), under the conditions of growth that favour the defect most, with chemical potentials, counted from the elements at 0 K, of −5.14 eV for Mg and −6.62 eV for Al, in equilibrium with O₂ gas at 1000 K and 1 bar, solid Al₂O₃ from the Materials Project and solid MgAl₂O₄ from the Materials Project. Where the energy is below zero, the defect would form until it had moved the Fermi level. These energies put the crystal 20 meV per atom above its competing phases of other formulas, which is within the functional's error, so it is taken as level with them, which narrows the chemical potentials' range or fixes them.", "At a charge of 0 the defect can capture an electron from the conduction-band bottom, which frees 4.92 eV. Its luminescence isn't settled, since its levels aren't, so these numbers are only for information. The atoms then move, by 2.1 amu^½ Å in mass-weighted distance, and give 1.18 eV to phonons, so the emission peaks at 3.74 eV. Of that relaxation, 0.38 eV is the correction for the cell's size, mostly for the ions' polarisation beyond it. The motion and its forces are only those within the cell. By the forces that set off that motion, the phonons' mean energy is 82 meV, and so the Huang–Rhys factor is 14. That makes the band 0.73 eV wide at half its height in the cold, and 0.76 eV at 300 K. The two states' parabolas cross 3.0 eV up, which is the classical barrier to capture without light. Any error in HSE06's gap passes into these energies.", "At a charge of +1 at least one starting structure didn't settle, or rearranged the whole cell, and is left out. (+1/0) lies inside r²SCAN's own valence band, and is in the gap only if it really stays put while that edge moves to HSE06's."]}, "run_times": {"this_property": ["Our DFT code, r²SCAN single point (24 atoms, 49 k-points): 8 s on 4 vCPUs (Intel Xeon 6975P-C).", "Our DFT code, HSE06 single point (24 atoms, 16 k-points): 17 s on 16 vCPUs (AMD EPYC).", "Our DFT code, r²SCAN single point with band energies (24 atoms, 100 k-points, bands at 4 k-points): 10 s on 4 vCPUs (AMD EPYC).", "Our DFT code, r²SCAN DFPT Γ-point phonons, permittivity and Born charges with their ground state (24 atoms, 49 k-points, further k-points of its own for the field's response): 34 s on 16 vCPUs (AMD EPYC).", "pydefect, finite-size charge corrections, 10 runs: 2 to 4 s each on 4 vCPUs (AMD EPYC), summing to 30 s.", "Its runs, timed or not, include those on the perfect crystal, and any on an element, but not those behind its hull of competing phases."]}}